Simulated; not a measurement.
{"formula": "MgAgSb", "space_group": "P4/nmm", "property": "Seebeck coefficient against doping and temperature", "of": {"carriers": "electrons"}, "method": {"name": "Boltzmann equation at a constant relaxation time, on HSE06's bands with spin–orbit coupling, as our own script fitted them to its levels and r²SCAN's", "program": "The DFT code and BoltzTraP2 26.3.1", "known_error": "In our tests on five undoped semimetals at 300 K, it had the wrong sign in two, and missed the measured coefficients by 8 to 79 μV/K, while it gave another, Fe₂VAl, a false gap of about 1 eV. In later tests with the DFT code on ScAs and WSi₂, whose bands overlap by over 1 eV, it had the right signs, and missed their small coefficients by up to 7 μV/K. Our only test on a doped crystal whose bands overlap by over 0.1 eV in r²SCAN was Cu₃SbSe₄, which is really a semiconductor, and there it missed measured coefficients by up to 370 μV/K."}, "notes": ["BoltzTraP2 interpolated the bands from 725 k-points that symmetry leaves distinct, and misses further points near the edges by about 3 meV.", "Each mass is that of one parabolic band with as many electrons and the same conductivity or Seebeck coefficient. Those are of the electrons alone, and count the undoped crystal's own among them.", "The values without an axis are for grains of all orientations side by side.", "While one sign of carrier conducts, the coefficient depends on how the relaxation time changes with energy, and not on its length. The second set of values has scattering in proportion to the density of states, which in doped crystals missed measurements by more, nearly always falling short, and sometimes had the wrong sign. Among undoped semimetals it had the measured sign in CoSi, NbP, NbAs, TaAs and ScAs, but on r²SCAN's bands not in Fe₂VAl.", "Doping only moves the Fermi level in the static crystal's bands, which is crude at 10²¹ per cm³. Phonon drag and polarons are left out, and whether the crystal can be so doped or so heated isn't calculated.", "The remaining notes are on the crystal's structure and ground state.", "A real form can lie above another if it is made at high pressure or temperature. DFT can also misrank two forms, as r²SCAN puts rutile above anatase, and hcp Co above bcc."], "caution": "Some of these results are doubtful; see the notes after them.", "structure": {"origin_choice": 2, "cell": {"a": 4.395, "c": 6.895}, "sites": [["Mg", "2c", 0.25, 0.25, 0.3042], ["Ag", "2a", 0.75, 0.25, 0], ["Sb", "2c", 0.25, 0.25, 0.7214]], "relaxed_in": "r²SCAN", "starting_structure": "a calculated one from the Materials Project"}, "values": {"net_doping_per_cm3": [1e+18, 1e+19, 1e+20, 1e+21], "seebeck_coefficient_microvolt_per_K": {"300 K": [7, 7, 6, -5], "600 K": [12, 12, 11, -14], "900 K": [15, 15, 13, -21]}, "seebeck_coefficient_with_scattering_by_density_of_states_microvolt_per_K": {"300 K": [3, 3, 3, -18], "600 K": [3, 3, 2, -22], "900 K": [-3, -3, -4, -24]}, "seebeck_coefficient_by_axis_microvolt_per_K": {"a": {"300 K": [10, 10, 10, -3], "600 K": [19, 19, 18, -10], "900 K": [25, 25, 23, -16]}, "c": {"300 K": [-2, -2, -2, -9], "600 K": [-5, -5, -6, -21], "900 K": [-8, -9, -10, -31]}}, "conductivity_over_relaxation_time_1e18_per_ohm_m_s": {"300 K": [97, 97, 95, 90], "600 K": [98, 98, 96, 94], "900 K": [100, 100, 99, 100]}, "conductivity_over_relaxation_time_by_axis_1e18_per_ohm_m_s": {"a": {"300 K": [100, 100, 100, 86], "600 K": [110, 110, 100, 91], "900 K": [110, 110, 100, 97]}, "c": {"300 K": [83, 83, 83, 98], "600 K": [83, 83, 84, 100], "900 K": [85, 85, 86, 100]}}, "undoped_seebeck_coefficient_microvolt_per_K": {"300 K": 7, "600 K": 12, "900 K": 15}, "undoped_seebeck_coefficient_with_scattering_by_density_of_states_microvolt_per_K": {"300 K": 3, "600 K": 3, "900 K": -3}, "undoped_seebeck_coefficient_by_axis_microvolt_per_K": {"a": {"300 K": 10, "600 K": 19, "900 K": 25}, "c": {"300 K": -2, "600 K": -5, "900 K": -8}}, "undoped_conductivity_over_relaxation_time_1e18_per_ohm_m_s": {"300 K": 97, "600 K": 98, "900 K": 100}, "undoped_conductivity_over_relaxation_time_by_axis_1e18_per_ohm_m_s": {"a": {"300 K": 100, "600 K": 110, "900 K": 110}, "c": {"300 K": 83, "600 K": 83, "900 K": 85}}, "undoped_carriers_of_each_sign_per_cm3": {"300 K": 4.8e+20, "600 K": 4.9e+20, "900 K": 5.2e+20}, "fermi_level_above_the_conduction_band_bottom_eV": {"300 K": [0.48, 0.48, 0.5, 0.73], "600 K": [0.48, 0.48, 0.5, 0.73], "900 K": [0.48, 0.49, 0.51, 0.73]}, "conductivity_mass_in_electron_masses": {"300 K": [0.32, 0.32, 0.32, 0.35], "600 K": [0.32, 0.32, 0.32, 0.35], "900 K": [0.32, 0.32, 0.33, 0.35]}, "seebeck_mass_in_electron_masses": {"300 K": [0.47, 0.47, 0.48, 0.58], "600 K": [0.48, 0.48, 0.49, 0.6], "900 K": [0.5, 0.5, 0.51, 0.62]}, "highest_power_factor_over_relaxation_time_1e10_W_per_m_K2_s": {"300 K": 0.24, "600 K": 1.8, "900 K": 4.5}, "doping_at_that_power_factor_per_cm3": {"300 K": 1e+21, "600 K": 1e+21, "900 K": 1e+21}, "seebeck_coefficient_at_that_power_factor_microvolt_per_K": {"300 K": -5, "600 K": -14, "900 K": -21}, "overlap_of_these_bands_eV": 0.76}, "ground_state": {"method": "r²SCAN", "program": "dft", "energy_above_hull_meV_per_atom": 46, "magnetic_order": "none"}, "notes_on_the_results": {"notes": ["The bands are r²SCAN's, corrected by a fit to HSE06's own levels at 51 k-points. Near the edges the fit misses a point that is left out of it by about 7 meV, on average.", "The bands have an overlap of 0.76 eV, against an overlap of 0.66 eV in r²SCAN with spin–orbit coupling. A narrow gap or an overlap can change much with the method, and these results with it. HSE06 was made self-consistent on a thin k-mesh, which can widen a narrow gap by about 0.05 eV.", "Within 0.3 eV of their bottom, the conduction bands have minima at M (one valley, shared by 2 bands). Valleys with a barrier of under 15 meV between them count as one.", "If the real crystal has a gap, even HSE06 may leave it too narrow or closed, since the structure was relaxed without one, which can move the bonds that set it.", "The undoped crystal's own electrons and holes change the coefficient by 10 μV/K or more up to 10²¹ per cm³ at 300 K, up to 10²¹ at 600 K and up to 10²¹ at 900 K, and the second set's often at heavier doping and lower temperature too. Those values, of which some even have their sign reversed, hang on the overlap, and on giving electrons and holes the same relaxation time.", "The undoped values hang on the overlap, and the coefficient above all on the assumption that electrons and holes have the same relaxation time. At 900 K the two sets disagree even in its sign, so the bands alone don't settle it.", "The highest power factor is sought among the dopings of 10¹⁷ to 10²¹ per cm³ that give the coefficient the carriers' own sign, and leave the Fermi level within 0.5 eV of the overlap. At 300, 600 and 900 K it is still rising at one of those limits. At 300, 600 and 900 K its coefficient is under 100 μV/K in size, so the carriers' own conduction of heat would leave a poor thermoelectric.", "The remaining notes are on the crystal's structure and ground state.", "Another structure of this formula, one from the Materials Project in space group F-43m, lies 26 meV per atom below the crystal.", "Another structure of this formula, a measured one (COD 1543081) in space group I-4c2, lies 23 meV per atom below the crystal."]}, "run_times": {"this_property": ["r²SCAN+SOC single point with band energies, 10 runs (6 atoms, 384 k-points): from 9 s (bands at 10 k-points) to 23 s (bands at 127 k-points) on 16 vCPUs (AMD EPYC), summing to 2.7 min.", "Gaussian-process model of a hybrid's correction to the bands, 3 runs: 1 to 2 s each on 4 vCPUs (AMD EPYC), summing to 4 s.", "HSE06+SOC single point with band energies, 2 runs (6 atoms, 32 k-points, light settings): 49 s (bands at 18 k-points) and 53 s (bands at 23 k-points) on 16 vCPUs (AMD EPYC).", "BoltzTraP2, band interpolation and Boltzmann transport (6 atoms, 8 bands, 725 irreducible k-points): 24 s on 4 vCPUs (AMD EPYC).", "BoltzTraP2, band interpolation and search for valleys (6 atoms, 8 bands, 725 irreducible k-points): 21 s on 4 vCPUs (AMD EPYC).", "Together these used 73 vCPU-minutes."]}}